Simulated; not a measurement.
{"series": "recombinative desorption, as the face changes (reaction: Br* + H* → HBr(g); crystal: Ge; cover of the other sites: none)", "what_changes": "the face", "about": "These values are gathered from the members' own records, and the series may have further members that aren't given here. A pair of members is compared in the methods that have both. The methods disagree on it if two put it in opposite orders, each by more than any stated margin, and it's otherwise too close to tell if one is within that margin. Signs are counted likewise. A percentage is null where the mean size is within the margin. Agreement between methods doesn't show that they're right.", "quantities": [{"quantity": "the largest rise on the whole way from the reactants to the products, any desorption included, in eV", "methods_and_checks": ["Plane-wave PAW DFT on slabs in the DFT code, with no zero-point terms. A learned potential proposed the structures, r²SCAN+rVV10 converged them, and any other method is a single point on those. This sort of step missed our check against measurements. Against 6 measured barriers to the desorption of H₂ from Si, Ge and diamond, and of HCl and HBr from Ge, with zero-point terms added and the lowest of our mechanisms for each, r²SCAN+rVV10 was off by 0.33 eV on average (15% of their mean size), and too high in 4. On the same structures the error was 0.34 eV (15%) in HSE06-D3(BJ), 0.43 eV (19%) in rev-vdW-DF2, 0.49 eV (21%) in RPBE. Of 8 differences over 0.3 eV between those cases, r²SCAN+rVV10 had the right sign in 8, and was off by 0.63 eV (39%) on average. Most of the references rest on desorption peaks with an assumed prefactor, and are uncertain by about 15%. The largest misses, on diamond, are each for one mechanism. RPBE has no dispersion term, so can put a state that dispersion binds, as it does a large adsorbed molecule, far too high. The methods' agreement is therefore also counted without it."], "members": [{"member": "(001)-2×1, at the two atoms of one dimer (Ge–Br and Ge–H)", "note": "No saddle was found.", "r²SCAN+rVV10": 2.11, "HSE06-D3(BJ)": 2.1, "rev-vdW-DF2": 1.74, "RPBE": 1.44}, {"member": "(111)-2×2 with adatoms, at an adatom and the nearest rest atom (Ge–Br and Ge–H)", "note": "No saddle was found.", "r²SCAN+rVV10": 1.64, "HSE06-D3(BJ)": 1.71, "rev-vdW-DF2": 1.32, "RPBE": 1.15}], "agreement": {"margin": 0.03, "all methods but RPBE": {"on_each_member's_sign": {"agree": 2, "disagree": 0}, "on_each_pair's_order": {"agree": 1, "disagree": 0}}, "all methods": {"on_each_member's_sign": {"agree": 2, "disagree": 0}, "on_each_pair's_order": {"agree": 1, "disagree": 0}}, "HSE06-D3(BJ) against r²SCAN+rVV10": {"on_each_member's_sign": {"agree": 2, "disagree": 0}, "on_each_pair's_order": {"agree": 1, "disagree": 0}, "mean_difference": 0.03, "mean_absolute_difference_as_percent_of_the_mean_size": 2.1, "mean_absolute_difference_in_changes_between_members_as_percent_of_their_mean_size": 17.0}, "rev-vdW-DF2 against r²SCAN+rVV10": {"on_each_member's_sign": {"agree": 2, "disagree": 0}, "on_each_pair's_order": {"agree": 1, "disagree": 0}, "mean_difference": -0.345, "mean_absolute_difference_as_percent_of_the_mean_size": 18.4, "mean_absolute_difference_in_changes_between_members_as_percent_of_their_mean_size": 10.6}, "RPBE against r²SCAN+rVV10": {"on_each_member's_sign": {"agree": 2, "disagree": 0}, "on_each_pair's_order": {"agree": 1, "disagree": 0}, "mean_difference": -0.58, "mean_absolute_difference_as_percent_of_the_mean_size": 30.9, "mean_absolute_difference_in_changes_between_members_as_percent_of_their_mean_size": 38.3}}}, {"quantity": "the reaction energy, in eV", "methods_and_checks": ["Plane-wave PAW DFT on slabs in the DFT code, with no zero-point terms. A learned potential proposed the structures, r²SCAN+rVV10 converged them, and any other method is a single point on those. This sort of step missed our check against measurements. Against 6 measured barriers to the desorption of H₂ from Si, Ge and diamond, and of HCl and HBr from Ge, with zero-point terms added and the lowest of our mechanisms for each, r²SCAN+rVV10 was off by 0.33 eV on average (15% of their mean size), and too high in 4. On the same structures the error was 0.34 eV (15%) in HSE06-D3(BJ), 0.43 eV (19%) in rev-vdW-DF2, 0.49 eV (21%) in RPBE. Of 8 differences over 0.3 eV between those cases, r²SCAN+rVV10 had the right sign in 8, and was off by 0.63 eV (39%) on average. Most of the references rest on desorption peaks with an assumed prefactor, and are uncertain by about 15%. The largest misses, on diamond, are each for one mechanism. RPBE has no dispersion term, so can put a state that dispersion binds, as it does a large adsorbed molecule, far too high. The methods' agreement is therefore also counted without it."], "members": [{"member": "(001)-2×1, at the two atoms of one dimer (Ge–Br and Ge–H)", "r²SCAN+rVV10": 2.11, "HSE06-D3(BJ)": 2.1, "rev-vdW-DF2": 1.74, "RPBE": 1.44}, {"member": "(111)-2×2 with adatoms, at an adatom and the nearest rest atom (Ge–Br and Ge–H)", "r²SCAN+rVV10": 1.64, "HSE06-D3(BJ)": 1.71, "rev-vdW-DF2": 1.32, "RPBE": 1.15}], "agreement": {"margin": 0.03, "all methods but RPBE": {"on_each_member's_sign": {"agree": 2, "disagree": 0}, "on_each_pair's_order": {"agree": 1, "disagree": 0}}, "all methods": {"on_each_member's_sign": {"agree": 2, "disagree": 0}, "on_each_pair's_order": {"agree": 1, "disagree": 0}}, "HSE06-D3(BJ) against r²SCAN+rVV10": {"on_each_member's_sign": {"agree": 2, "disagree": 0}, "on_each_pair's_order": {"agree": 1, "disagree": 0}, "mean_difference": 0.03, "mean_absolute_difference_as_percent_of_the_mean_size": 2.1, "mean_absolute_difference_in_changes_between_members_as_percent_of_their_mean_size": 17.0}, "rev-vdW-DF2 against r²SCAN+rVV10": {"on_each_member's_sign": {"agree": 2, "disagree": 0}, "on_each_pair's_order": {"agree": 1, "disagree": 0}, "mean_difference": -0.345, "mean_absolute_difference_as_percent_of_the_mean_size": 18.4, "mean_absolute_difference_in_changes_between_members_as_percent_of_their_mean_size": 10.6}, "RPBE against r²SCAN+rVV10": {"on_each_member's_sign": {"agree": 2, "disagree": 0}, "on_each_pair's_order": {"agree": 1, "disagree": 0}, "mean_difference": -0.58, "mean_absolute_difference_as_percent_of_the_mean_size": 30.9, "mean_absolute_difference_in_changes_between_members_as_percent_of_their_mean_size": 38.3}}}]}